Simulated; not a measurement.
{"formula": "Na6CoF8", "space_group": "Fm-3m", "property": "refractive index and optical absorption", "method": {"name": "r²SCAN+U by independent particles, moved to HSE06's gap, without excitons, local fields, phonons or spin–orbit coupling", "program": "dft", "known_error": "We have no test on magnets, and in our tests on 54 other crystals with direct gaps over 1.2 eV, it missed the refractive index measured below the gap by 3% on average."}, "notes": ["In a magnet one shift for all transitions is crude, and those within an ion's own shell, which colour many such crystals, are missing. Its magnetic order, with its orbitals, has less symmetry than the given structure, and so adds to any difference between polarisations. Domains, or warmth, would average that part out.", "The onsets share the error of HSE06's gap. In our tests on 44 magnetic insulators of 3d metals, HSE06 missed the measured gap, mostly an edge of absorption, by 0.7 eV on average, and was usually too wide.", "The remaining notes are on the crystal's structure and ground state.", "In our tests on five chlorides and bromides, the gap in r²SCAN with a U was up to 1.5 eV too narrow. We have tested no fluoride, whose gap may be several eV too narrow.", "r²SCAN+U can choose the wrong magnetic order, or give one to a crystal that really has none."], "caution": "Some of these results are doubtful; see the notes after them.", "values": {"refractive_index_at_long_wavelengths": 1.35, "electronic_permittivity": 1.83, "refractive_index_at_589_nm": 1.36, "abbe_number": 87, "onset_of_direct_absorption_at_1_per_μm_eV": 7.76, "onset_above_band_gap_eV": 2.63, "onset_of_direct_absorption_at_10_per_μm_eV": 8.23, "direct_absorption_at_589_nm_per_μm": 0, "efficiency_of_an_ideal_solar_cell_0.5_μm_thick_by_direct_absorption_percent": 0.0}, "structure": {"cell": {"a": 9.17}, "sites": [["Na", "24d", 0, 0.25, 0.25], ["Co", "4a", 0, 0, 0], ["F", "8c", 0.25, 0.25, 0.25], ["F", "24e", 0.2232, 0, 0]], "relaxed_in": "r²SCAN+U (U = 2.3 eV on Co)", "starting_structure": "a calculated one, made by putting other elements into a structure from the Materials Project or the Crystallography Open Database and relaxing it with the learned potential PET-OMat"}, "ground_state": {"method": "r²SCAN+U", "program": "dft", "energy_above_hull_meV_per_atom": 5, "magnetic_order": "ferromagnetic", "kind_of_order_is_decided_in_this_method": false}, "notes_on_the_results": {"notes": ["Those differ slightly, which adds to the error of any difference between the runs, and can by itself fail a check.", "Every transition is moved up by 1.16 eV, which makes the least direct gap 5.15 eV, as in HSE06. The band gap in HSE06 is 5.13 eV, and without phonons nothing is absorbed between the two.", "The transition across r²SCAN+U's least direct gap, at X, is forbidden or nearly so: its Kane energy 2|p|²/m is under 0.01 eV. No transition at that point up to 3.0 eV higher has a mean Kane energy of 1 eV.", "Direct absorption that is under 1 per μm, but can still matter in a thick piece, begins at the least direct gap of 5.15 eV.", "The polarisations' onsets lie close together: their spread, from where one reaches 1 per μm to where all do, is 0.03 eV.", "Up to 12 eV, the mean ε₂, smoothed by 0.1 eV, has peaks of 1.1 at 9.6 eV and 1.1 at 10.5 eV.", "The remaining notes are on the crystal's structure and ground state.", "The magnetic order is undecided, since the lowest states are too close to rank with confidence."]}, "run_times": {"this_property": ["HSE06 single point with band energies (15 atoms, 3×3×3 k-mesh, bands at 3 k-points, spin-polarised): 55 s on 16 vCPUs (AMD EPYC).", "PBEsol+U single point (15 atoms, 16 k-points, spin-polarised): 7 s on 4 vCPUs (Intel Xeon).", "PBEsol+U search for the lowest filling of the orbitals (15 atoms, 16 k-points, spin-polarised, light settings): 66 s on 4 vCPUs (Intel Xeon).", "PBEsol+U single point, 5 runs (15 atoms, 16 k-points, spin-polarised): 7 to 9 s each on 4 vCPUs (Intel Xeon), summing to 41 s.", "HSE06 single point with band energies (15 atoms, 3×3×3 k-mesh, bands at 3 k-points, spin-polarised): 15 s on 16 vCPUs (AMD EPYC).", "r²SCAN+U single point with independent-particle optics (15 atoms, 6×6×6 k-mesh, 113 bands, k·p interpolation between the k-points, spin-polarised): 3.3 min on 4 vCPUs (Intel Xeon).", "r²SCAN+U single point with independent-particle optics (15 atoms, 6×6×6 k-mesh, 1 k-point for the optics, 31 empty bands, spin-polarised): 1.9 min on 4 vCPUs (Intel Xeon).", "Together these used 47 vCPU-minutes."]}}